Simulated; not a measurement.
{"material": "amorphous Pb₂₄Ti₁₇Te₅₉ oxide", "family": "optical oxide films and glasses", "design": {"base": "Te", "second": "Ti", "second_percent": 17, "third": "Pb", "third_percent": 24, "fourth": null, "fourth_percent": 0}, "nominal_atomic_percent": {"O": 63.77, "Pb": 8.7, "Te": 21.38, "Ti": 6.16}, "method": "One cell of this glass, which learned potentials quenched from the melt and DFT then relaxed. One cell's values scatter about the glass's. Springs kept the hot anions from pairing. So fast a quench leaves more disorder than a real glass has, and the composition may really crystallise or unmix. VASP then calculated the cells in r²SCAN+rVV10 at one k-point, without spin. A cell counts as relaxed if no force is over 0.15 eV/Å. A learned potential proposes how the ions follow a strain or a field, and directions in which it slides are pinned. That can leave one cell's modulus a fifth too high. The moduli are Voigt's averages, an upper bound. Neighbours are counted within 1.32 times the cation's usual distance to its three nearest anions, and their means are over the cations. The mean bond length averages each kind of bond's median. The formation energy is from the elements' crystals and molecules, whose runs had their own cutoff and k-meshes, with no correction. The electrons' responses are plain r²SCAN's. The spectrum is of independent electrons on a finer mesh, with the empty bands raised by HSE06's shift. Tauc's line is fitted where α is 30,000 to 200,000 per cm, and no gap is given where it ends well below the cells' lowest transitions. The index is at 633 nm, from ε∞ in a finite field, with that spectrum's dispersion.", "check_against_measurements": {"summary": "Against measurements on dense films and bulk glasses of oxides and oxynitrides, this method's mean error, and its root-mean-square error in a change, were: density 1% low and 5% (45 cases); Young's modulus 18% low and 21% (29 cases); index 1% high and 3% (34 cases); dielectric constant κ 3% low and 37% (76 cases); Tauc gap 13% low and 23% (31 cases, and 1 with no value). Over amorphous materials of all sorts, they were 1% high and 2% for 50 bond lengths, and 1% high and 13% for 53 coordination numbers. No formation energy or thermal conductivity was compared.", "properties": {"density": {"bar": "met", "least_change_taken_as_resolved": "12%"}, "Young's modulus": {"bar": "missed, with an error in a change of 21% (23% among films), against a bar of 11% and 64% for predicting no change", "least_change_taken_as_resolved": "26%"}, "refractive index": {"bar": "missed, with an error in a change of 4.1% among films, against a bar of 3.5% and 19% for predicting no change", "least_change_taken_as_resolved": "7%"}, "dielectric constant κ": {"bar": "missed, with an error in a change of 37% (45% among films), against a bar of 15% and 90% for predicting no change", "least_change_taken_as_resolved": "57%"}, "Tauc gap": {"bar": "missed, with an error in a change of 23%, against a bar of 9% and 39% for predicting no change", "least_change_taken_as_resolved": "26%"}, "mean bond length": {"bar": "missed, with an error in a change of 2.7% among films, against a bar of 2% and 22% for predicting no change", "least_change_taken_as_resolved": "4%"}, "mean coordination number": {"bar": "missed, with an error in a change of 13% (15% among films), against a bar of 10% and 69% for predicting no change", "least_change_taken_as_resolved": "17%"}}}, "doubts": [], "atoms_in_the_cell": {"O": 63, "Pb": 9, "Te": 21, "Ti": 6}, "density_g_per_cm3": 5.885, "youngs_modulus_gpa": 42.346, "mean_coordination": 4.806, "mean_bond_length_angstrom": 2.145, "formation_energy_ev_per_atom": -1.548, "static_dielectric_constant": 20.407, "refractive_index": 2.239, "tauc_gap_ev": 3.476, "bulk_modulus_gpa": 32.063, "shear_modulus_gpa": 16.543, "electronic_dielectric_constant": 4.722, "hse06_gap_between_levels_at_gamma_ev": 3.637, "failures": [], "structure_from_the_learned_potential": {"cubic_cell_side_angstrom": 11.756, "positions_angstrom": {"O": [[10.947, 7.066, 1.368], [10.365, 0.885, 10.796], [9.249, 2.046, 8.529], [1.698, 2.567, 1.809], [7.771, 3.328, 10.02], [7.757, 4.775, 0.811], [1.346, 1.132, 6.455], [2.066, 6.719, 1.416], [5.636, 11.639, 5.857], [7.969, 11.345, 1.778], [8.117, 0.396, 4.533], [4.39, 6.84, 6.582], [0.692, 4.919, 10.066], [0.579, 11.155, 11.143], [0.834, 3.699, 7.342], [4.935, 11.164, 2.734], [1.573, 6.19, 5.612], [6.717, 1.956, 7.582], [5.972, 8.182, 8.751], [10.337, 9.68, 11.086], [8.604, 9.149, 6.131], [2.825, 8.315, 8.715], [10.366, 4.399, 1.216], [11.674, 0.49, 8.618], [3.454, 4.087, 0.181], [0.879, 9.151, 1.254], [8.656, 11.376, 9.578], [9.096, 5.801, 3.176], [4.416, 8.595, 11.528], [2.058, 2.481, 9.151], [0.44, 9.647, 9.035], [3.641, 1.956, 5.262], [9.634, 6.118, 10.954], [0.712, 0.238, 1.694], [1.875, 3.632, 4.552], [10.384, 0.499, 6.061], [0.366, 5.478, 3.199], [5.727, 8.763, 1.912], [5.914, 11.003, 9.083], [5.855, 3.117, 5.344], [9.422, 7.474, 8.484], [7.042, 0.792, 11.018], [3.034, 10.934, 9.32], [9.44, 6.689, 5.787], [3.069, 0.572, 0.247], [3.496, 3.906, 6.904], [4.179, 8.901, 4.693], [11.275, 2.562, 4.283], [8.679, 2.249, 0.459], [3.977, 1.268, 7.694], [8.866, 2.74, 3.111], [8.027, 7.366, 1.342], [4.607, 5.612, 9.09], [5.359, 11.059, 0.172], [6.06, 6.599, 4.302], [10.364, 0.381, 3.259], [10.177, 10.259, 7.89], [10.392, 4.856, 8.536], [8.875, 2.889, 5.945], [10.498, 8.307, 3.815], [7.085, 5.954, 10.034], [4.294, 3.264, 2.835], [5.429, 6.166, 0.541]], "Pb": [[1.484, 1.311, 3.964], [4.312, 1.043, 9.986], [8.207, 11.391, 7.073], [3.229, 6.378, 11.15], [6.222, 1.047, 1.652], [2.515, 5.953, 7.772], [4.455, 9.639, 7.688], [7.155, 4.494, 3.243], [6.048, 10.019, 4.293]], "Te": [[4.232, 9.945, 1.278], [7.028, 10.695, 10.539], [0.692, 7.371, 2.523], [8.101, 3.273, 7.672], [10.85, 6.376, 9.578], [0.158, 3.357, 9.08], [6.604, 4.431, 11.124], [6.393, 7.786, 0.319], [0.118, 11.44, 6.949], [2.816, 4.141, 1.919], [2.041, 9.471, 10.012], [8.848, 7.475, 4.121], [8.931, 10.926, 3.331], [4.063, 3.801, 4.953], [10.106, 8.323, 6.912], [11.301, 10.402, 0.92], [4.275, 7.018, 4.674], [6.1, 6.396, 8.291], [10.093, 2.603, 1.644], [1.356, 1.243, 0.211], [0.416, 4.838, 5.005]], "Ti": [[9.436, 6.064, 1.093], [2.479, 2.365, 7.347], [8.745, 1.547, 10.403], [10.685, 10.925, 9.73], [9.755, 1.8, 4.717], [5.278, 1.497, 6.376]]}}, "structure_relaxed_by_dft": {"cubic_cell_side_angstrom": 11.811, "positions_angstrom": {"O": [[10.845, 7.178, 1.435], [10.445, 0.855, 10.826], [9.287, 2.056, 8.603], [1.763, 2.581, 1.826], [7.768, 3.313, 10.103], [7.746, 4.771, 0.805], [1.384, 1.126, 6.491], [1.814, 6.605, 1.216], [5.714, 11.727, 5.91], [8.017, 11.388, 1.83], [8.216, 0.405, 4.552], [4.474, 6.824, 6.607], [0.785, 4.985, 10.076], [0.656, 11.229, 11.171], [0.83, 3.712, 7.394], [4.976, 11.234, 2.734], [1.663, 6.205, 5.563], [6.754, 1.986, 7.623], [5.966, 8.154, 8.87], [10.478, 9.739, 11.07], [8.478, 9.211, 6.333], [2.854, 8.354, 8.682], [10.329, 4.471, 1.267], [11.745, 0.51, 8.623], [3.461, 4.112, 0.208], [0.882, 9.168, 1.206], [8.729, 11.424, 9.624], [9.039, 5.838, 3.208], [4.358, 8.628, 11.633], [2.064, 2.509, 9.21], [0.507, 9.749, 8.991], [3.685, 1.959, 5.234], [9.647, 6.158, 11.022], [0.739, 0.246, 1.668], [1.885, 3.656, 4.561], [10.499, 0.508, 6.049], [0.359, 5.483, 3.198], [5.682, 8.796, 1.934], [6.03, 11.046, 9.135], [5.863, 3.173, 5.396], [9.45, 7.509, 8.565], [7.145, 0.765, 11.107], [3.111, 10.942, 9.346], [9.246, 6.741, 5.88], [3.116, 0.586, 0.244], [3.48, 3.893, 6.909], [4.356, 8.936, 4.837], [11.318, 2.64, 4.327], [8.805, 2.264, 0.463], [4.009, 1.313, 7.723], [8.912, 2.774, 3.137], [7.969, 7.373, 1.317], [4.648, 5.575, 9.1], [5.422, 11.074, 0.165], [6.149, 6.601, 4.343], [10.415, 0.495, 3.227], [10.252, 10.341, 7.902], [10.456, 4.916, 8.631], [8.913, 2.864, 6.027], [10.502, 8.225, 3.987], [7.085, 5.935, 10.102], [4.305, 3.321, 2.86], [5.388, 6.204, 0.565]], "Pb": [[1.467, 1.342, 3.985], [4.377, 0.982, 10.022], [8.24, 11.506, 7.104], [3.211, 6.333, 11.154], [6.271, 1.036, 1.646], [2.546, 5.991, 7.766], [4.574, 9.649, 7.711], [7.12, 4.473, 3.236], [6.142, 10.125, 4.279]], "Te": [[4.251, 10.03, 1.271], [7.137, 10.74, 10.591], [0.634, 7.358, 2.442], [8.145, 3.275, 7.738], [10.851, 6.457, 9.654], [0.191, 3.434, 9.154], [6.613, 4.413, 11.176], [6.315, 7.822, 0.327], [0.141, 11.491, 6.97], [2.829, 4.173, 1.945], [2.082, 9.49, 9.982], [8.804, 7.491, 4.151], [9.055, 11.025, 3.34], [4.073, 3.811, 4.984], [10.018, 8.346, 6.932], [11.413, 10.459, 0.848], [4.378, 7.058, 4.716], [6.146, 6.39, 8.358], [10.157, 2.672, 1.695], [1.404, 1.251, 0.208], [0.453, 4.88, 5.002]], "Ti": [[9.375, 6.112, 1.104], [2.466, 2.371, 7.414], [8.832, 1.545, 10.477], [10.768, 10.992, 9.715], [9.811, 1.838, 4.762], [5.304, 1.53, 6.405]]}}, "run_times": ["melt and quench on the learned potential PET-MAD-S 1.6 (with VASP's single points, to correct its pressure), 6 runs (97 to 99 atoms): 7,857 to 9,052 s each on 4 vCPUs (AMD EPYC).", "r²SCAN+rVV10 relaxation in VASP, 6 runs (97 to 99 atoms): 992 to 3,410 s each on 16 vCPUs (AMD EPYC).", "r²SCAN response to a field in VASP, 4 runs (97 to 99 atoms): 2,612 to 8,328 s each on 16 vCPUs (AMD EPYC).", "r²SCAN response to a field in VASP (again, by damped steps, as the Born charges had missed their sum rule), with no result, 2 runs: 6,866 to 9,809 s each on 16 vCPUs (AMD EPYC).", "r²SCAN+rVV10 force constants in VASP, 4 runs (97 to 99 atoms): 951 to 1,608 s each on 16 vCPUs (AMD EPYC).", "r²SCAN+rVV10 elastic constants in VASP, 6 runs (97 to 99 atoms): 1,485 to 1,960 s each on 16 vCPUs (AMD EPYC).", "HSE06 levels in VASP, 4 runs (97 to 99 atoms): 236 to 308 s each on 16 vCPUs (AMD EPYC).", "r²SCAN optical spectrum in VASP, 4 runs (97 to 99 atoms): 1,083 to 1,702 s each on 16 vCPUs (AMD EPYC).", "r²SCAN response to a field in VASP (again, by damped steps, as the Born charges had missed their sum rule), 2 runs (97 atoms): 4,403 to 4,549 s each on 16 vCPUs (AMD EPYC)."]}